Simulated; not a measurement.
{"formula": "Sr3Lu4O9", "space_group": "R3", "property": "Seebeck coefficient against doping and temperature", "of": {"carriers": "electrons"}, "method": {"name": "Boltzmann equation at a constant relaxation time, on r²SCAN's bands with spin–orbit coupling", "program": "The DFT code and BoltzTraP2 26.3.1", "known_error": "In our only tests with gaps over 1 eV in r²SCAN, on three oxides and TiCoSb, whose gaps reach 2.2 eV, it fell short of all 14 measured coefficients, typically by a third. Our checks add no k-points between the lines that a note describes, so a value can occasionally be off by several times what they show, above all where many bands cross near an edge, as in a supercell."}, "notes": ["Each mass is that of one parabolic band with as many electrons and the same conductivity or Seebeck coefficient.", "The values without an axis are for grains of all orientations side by side.", "While one sign of carrier conducts, the coefficient depends on how the relaxation time changes with energy, and not on its length. The second set of values has scattering in proportion to the density of states, which in doped crystals missed measurements by more, nearly always falling short, and sometimes had the wrong sign.", "The highest power factor is sought among the dopings of 10¹⁷ to 10²¹ per cm³ that give the coefficient the carriers' own sign, and leave the Fermi level within 0.5 eV of the gap.", "Doping only moves the Fermi level in the static crystal's bands, which is crude at 10²¹ per cm³. Phonon drag and polarons are left out, and whether the crystal can be so doped or so heated isn't calculated.", "The remaining notes are on the crystal's structure and ground state.", "The gap in r²SCAN is typically 20 to 30% too narrow, by our tests."], "caution": "Some of these results are doubtful; see the notes after them.", "structure": {"cell": {"a": 5.862, "c": 24.71}, "sites": [["Sr", "3a", 0, 0, 0], ["Sr", "3a", 0, 0, 0.1704], ["Sr", "3a", 0, 0, 0.568], ["Lu", "3a", 0, 0, 0.3047], ["Lu", "3a", 0, 0, 0.4296], ["Lu", "3a", 0, 0, 0.743], ["Lu", "3a", 0, 0, 0.8685], ["O", "9b", 0.0218, 0.6133, 0.0351], ["O", "9b", 0.0821, 0.3449, 0.4775], ["O", "9b", 0.0875, 0.7491, 0.9188]], "relaxed_in": "r²SCAN", "starting_structure": "a guess, made by putting other elements into another crystal's structure, and relaxing or resizing it with learned potentials"}, "values": {"net_doping_per_cm3": [1e+18, 1e+19, 1e+20, 1e+21], "seebeck_coefficient_microvolt_per_K": {"300 K": [-384, -196, -60, null], "600 K": [-475, -280, -112, null], "900 K": [-529, -332, -151, null]}, "seebeck_coefficient_with_scattering_by_density_of_states_microvolt_per_K": {"300 K": [-338, -154, -35, null], "600 K": [-425, -232, -72, null], "900 K": [-475, -280, -103, null]}, "seebeck_coefficient_by_axis_microvolt_per_K": {"a": {"300 K": [-384, -195, -60, null], "600 K": [-475, -280, -111, null], "900 K": [-528, -332, -151, null]}, "c": {"300 K": [-384, -196, -60, null], "600 K": [-475, -280, -112, null], "900 K": [-529, -332, -152, null]}}, "conductivity_over_relaxation_time_1e18_per_ohm_m_s": {"300 K": [0.064, 0.64, 5.9, null], "600 K": [0.061, 0.61, 5.7, null], "900 K": [0.058, 0.58, 5.5, null]}, "conductivity_over_relaxation_time_by_axis_1e18_per_ohm_m_s": {"a": {"300 K": [0.06, 0.6, 5.5, null], "600 K": [0.058, 0.57, 5.4, null], "900 K": [0.055, 0.54, 5.1, null]}, "c": {"300 K": [0.072, 0.71, 6.6, null], "600 K": [0.069, 0.68, 6.4, null], "900 K": [0.066, 0.65, 6.2, null]}}, "fermi_level_above_the_conduction_band_bottom_eV": {"300 K": [-0.05, 0.02, 0.17, null], "600 K": [-0.15, -0.03, 0.16, null], "900 K": [-0.28, -0.1, 0.13, null]}, "conductivity_mass_in_electron_masses": {"300 K": [0.44, 0.44, 0.48, null], "600 K": [0.46, 0.46, 0.49, null], "900 K": [0.48, 0.49, 0.51, null]}, "seebeck_mass_in_electron_masses": {"300 K": [0.43, 0.43, 0.44, null], "600 K": [0.43, 0.43, 0.44, null], "900 K": [0.44, 0.44, 0.44, null]}, "highest_power_factor_over_relaxation_time_1e10_W_per_m_K2_s": {"300 K": 2.7, "600 K": 7.3, "900 K": 13}, "doping_at_that_power_factor_per_cm3": {"300 K": 2e+19, "600 K": 7e+19, "900 K": 1e+20}, "seebeck_coefficient_at_that_power_factor_microvolt_per_K": {"300 K": -135, "600 K": -135, "900 K": -144}, "gap_of_these_bands_eV": 3.62}, "ground_state": {"method": "r²SCAN", "program": "dft", "energy_above_hull_meV_per_atom": 53, "magnetic_order": "none"}, "notes_on_the_results": {"notes": ["The bands have a gap of 3.62 eV, against a gap of 3.81 eV without spin–orbit coupling.", "Within 0.3 eV of their bottom, the conduction bands have minima at Γ (one valley).", "The sums count the calculated bands' states within 1.2 eV of the band edges, with BoltzTraP2's limit on the Fermi function's argument (fd._FD_XMAX) set to 60. For the second set, our script finds the mean squared velocity at each energy in bins of 0.005 meV, on up to eight randomly shifted k-meshes.", "BoltzTraP2 interpolated the bands from 297 k-points that symmetry leaves distinct, and misses further points near the edges by about 1 meV. The crystal's lattice planes lie up to 8.2 Å apart, so each k-point near a band edge was put on a line of 16 across the zone, at right angles to those planes. As a check, the sums were repeated with lines of half as many, and with a Fourier series that is smoother from one line to the next, each time with other random shifts. That changes the given tables of Seebeck coefficients and conductivities by 1% or less, with a coefficient's size taken as at least 86 μV/K and at most 500.", "A null Seebeck coefficient at one doping is where the Fermi level would lie over 0.5 eV beyond the gap, which wasn't calculated."]}, "run_times": {"this_property": ["r²SCAN+SOC single point with band energies, 3 runs (16 atoms, 49 k-points): from 32 s (bands at 28 k-points) to 45 s (bands at 52 k-points) on 16 vCPUs (AMD EPYC), summing to 1.9 min.", "r²SCAN+SOC single point with band energies (16 atoms, 49 k-points, bands at 212 k-points): 3.5 min on 16 vCPUs (Intel Xeon).", "BoltzTraP2, band interpolation and Boltzmann transport, 3 runs (16 atoms, 40 bands): from 85 s (201 irreducible k-points) to 88 s (297 irreducible k-points) on 4 vCPUs (AMD EPYC), summing to 4.3 min.", "BoltzTraP2, band interpolation and search for valleys (16 atoms, 40 bands, 91 irreducible k-points): 3 s on 4 vCPUs (AMD EPYC).", "Together these used 1.7 vCPU-hours."]}}